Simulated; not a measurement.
{"formula": "NpP2BrO8", "space_group": "P-1", "property": "orbital make-up of the electronic states", "method": {"name": "r²SCAN, with Löwdin's projections of the states", "program": "our DFT code", "known_error": "In our tests on 61 crystals, our DFT code and VASP agreed within 0.05 eV on a centre and 1 point on a share nine times in ten, but another choice of orbitals often changes a share by 10 to 60% of itself, and typically moves a centre by 0.1 eV, or by 0.3 for an early metal's d and 0.7 for a metal's p."}, "notes": ["Our DFT code projects the states on free atoms' orbitals, made orthogonal by Löwdin's method, and our own script averages over energy, so counts and shares are approximate.", "A shell's centre is the mean energy of the middle 80% of its filled states, over all its element's atoms, and its marks are the means around their 10% and 90% points. Its count includes its share of the bonds, so a formally empty shell has one too.", "What a shell has below the lowest energy that is counted, as in the 2s bands of N, O and F, is left out, so its count can be short.", "Energies are from the valence-band top, and states are counted down to −12 eV. A shell may have gaps between its marks, so its centre is a mean and needn't be a level. Weight in a distant band can pull a mark far out, and the centre too.", "In reality the 5f states of Np are much changed by spin–orbit coupling and by correlation, which are left out, so their figures are only a rough guide.", "The shares of the highest filled and the lowest empty state are means over any states that are degenerate with them. Those within 0.3 eV can differ, since a flatter band nearby can outweigh that state.", "The rest of the states lies in shells that aren't named, such as most elements' outer s, or in no orbital, as between the atoms. Most metals' empty p shells aren't projected on, so their neighbours' counts and shares take in part of that weight.", "The d shell of Np is wide enough to take in part of the neighbours' states, so its weight in the filled states can be too high.", "These states are calculated without spin–orbit coupling, which would split Br 4p.", "The remaining notes are on the crystal's structure and ground state.", "A partly filled 5f shell has several states in r²SCAN, and a calculation can end in one that is up to 0.1 eV per atom above the lowest, with another gap and another ranking of the magnetic orders. An order of the 5f electrons can distort a crystal far more here than it really does: in our tests it strained a cubic one by 3.5%.", "The ground state's moments on neptunium are the spins alone, without the orbital moments that spin–orbit coupling brings. The real moments on neptunium, and their order, may be quite different, or they may vanish.", "r²SCAN puts the filled 5f levels of neptunium too high and the empty ones too low, so the real gap may be much wider than r²SCAN's, as it was by 1.5 to 2 eV in our tests of three dioxides.", "r²SCAN can choose the wrong magnetic order, or give one to a crystal that really has none."], "caution": "The crystal's structure or ground state is in some doubt; see the notes after the results.", "structure": {"cell": {"a": 5.457, "b": 5.48, "c": 7.652, "alpha": 82.47, "beta": 89.19, "gamma": 61.42}, "sites": [["Np", "1a", 0, 0, 0], ["P", "2i", 0.3233, 0.3988, 0.7767], ["Br", "1f", 0.5, 0, 0.5], ["O", "2i", 0.1567, 0.7041, 0.8118], ["O", "2i", 0.2144, 0.2206, 0.8914], ["O", "2i", 0.2984, 0.3904, 0.5809], ["O", "2i", 0.3658, 0.7176, 0.1587]], "relaxed_in": "r²SCAN", "starting_structure": "a calculated one from the Alexandria database"}, "values": {"filled_shells": {"Np 6d": {"electrons_per_atom": 1.5, "centre_eV": -5.17, "lower_mark_eV": -8.8, "upper_mark_eV": -2.7}, "Np 5f": {"electrons_per_atom": 3.5, "centre_eV": -1.96, "lower_mark_eV": -5.3, "upper_mark_eV": -0.4}, "P 3p": {"electrons_per_atom": 1.0, "centre_eV": -5.96, "lower_mark_eV": -7.4, "upper_mark_eV": -3.5}, "Br 4p": {"electrons_per_atom": 4.6, "centre_eV": -1.25, "lower_mark_eV": -5.5, "upper_mark_eV": -0.1}, "O 2p": {"electrons_per_atom": 4.8, "centre_eV": -3.75, "lower_mark_eV": -7.1, "upper_mark_eV": -1.6}}, "shares_within_0.3_eV_of_the_valence_band_top_percent": {"Br 4p": 64, "O 2p": 30, "Np 5f": 3, "P 3p": 1, "the rest": 1}, "shares_within_0.3_eV_of_the_conduction_band_bottom_percent": {"Np 5f": 85, "O 2p": 12, "P 3p": 1, "the rest": 3}, "shares_of_the_highest_filled_state_percent": {"Br 4p": 59, "O 2p": 30, "Np 5f": 10, "the rest": 1}, "shares_of_the_lowest_empty_state_percent": {"Np 5f": 87, "O 2p": 6, "P 3p": 1, "the rest": 6}, "other_spins_edge_below_the_valence_band_top_eV": 0.07, "other_spins_edge_above_the_conduction_band_bottom_eV": 0.72, "top_and_bottom_have_opposite_spins": false}, "ground_state": {"method": "r²SCAN", "program": "our DFT code", "energy_above_hull_meV_per_atom": 67, "magnetic_order": "ferromagnetic", "kind_of_order_is_decided_in_this_method": false}, "notes_on_the_results": {"notes": ["The remaining notes are on the crystal's structure and ground state.", "The crystal's relaxation began in space group C2/m with 12 atoms in the primitive cell, and didn't keep that symmetry.", "The magnetic order is undecided, since an order that lay near or below parallel spins in rougher runs has no final run on this structure."]}, "run_times": {"this_property": ["Our DFT code, r²SCAN single point with density of states (24 atoms, 96 k-points, 616-point k-mesh for the density of states, spin-polarised): 7.8 min on 16 vCPUs (Intel Xeon)."]}}